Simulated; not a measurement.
{"formula": "Sr2CeUO6", "space_group": "P2_1/c", "property": "orbital make-up of the electronic states", "method": {"name": "r²SCAN+U (U = 1 eV on Ce and 1 eV on uranium), with Löwdin's projections of the states", "program": "dft", "known_error": "We haven't tested it with a U on an f shell, and without a U another choice of orbitals often changes a share by 10 to 60% of itself, and typically moves a centre by 0.1 eV, or by 0.3 for an early metal's d and 0.7 for a metal's p."}, "notes": ["The DFT code projects the states on free atoms' orbitals, made orthogonal by Löwdin's method, and our own script averages over energy, so counts and shares are approximate.", "A shell's centre is the mean energy of the middle 80% of its filled states, over all its element's atoms, and its marks are the means around their 10% and 90% points. Its count includes its share of the bonds, so a formally empty shell has one too.", "What a shell has below the lowest energy that is counted, as in the 2s bands of N, O and F, is left out, so its count can be short.", "Energies are from the valence-band top, and states are counted down to −12 eV. A shell may have gaps between its marks, so its centre is a mean and needn't be a level. Weight in a distant band can pull a mark far out, and the centre too.", "The U lowers the filled states of the shell that it acts on and raises the empty ones, so these figures depend on its size.", "In reality the 5f states of U are much changed by spin–orbit coupling and by correlation, which are left out, so their figures are only a rough guide.", "The shares of the highest filled and the lowest empty state are means over any states that are degenerate with them. Those within 0.3 eV can differ, since a flatter band nearby can outweigh that state.", "The rest of the states lies in shells that aren't named, such as most elements' outer s, or in no orbital, as between the atoms. Most metals' empty p shells aren't projected on, so their neighbours' counts and shares take in part of that weight.", "The empty d shell of Sr is projected on for the shares, and not for the counts.", "The d shells of Sr, Ce and U are wide enough to take in part of the neighbours' states, so their weight in the filled states can be too high.", "These states are calculated without spin–orbit coupling, which would split Ce 4f.", "The remaining notes are on the crystal's structure and ground state.", "The ground state's moments on uranium are the spins alone, without the orbital moments that spin–orbit coupling brings. The real moments on uranium, and their order, may be quite different, or they may vanish.", "In our tests on UO₂, CeO₂ and CeF₃, the gap in r²SCAN+U was about 1 to 3 eV too narrow (against the measured gaps in Chen and Kaltsoyannis, J. Phys. Chem. C 126, 11426, 2022; Lukens et al., Chemical Science, 2023; and Itoh et al., Journal of Luminescence, 2009).", "With spin–orbit coupling a gap in r²SCAN+U is usually too narrow, so it needn't be nearer the real one than the gap without.", "r²SCAN+U can choose the wrong magnetic order, or give one to a crystal that really has none."], "caution": "The crystal's structure or ground state is in some doubt; see the notes after the results.", "values": {"filled_shells": {"Ce 5d": {"electrons_per_atom": 1.2, "centre_eV": -4.96, "lower_mark_eV": -5.9, "upper_mark_eV": -3.7}, "Ce 4f": {"electrons_per_atom": 1.2, "centre_eV": -0.43, "lower_mark_eV": -3.9, "upper_mark_eV": 0.0}, "U 6d": {"electrons_per_atom": 1.7, "centre_eV": -5.42, "lower_mark_eV": -5.9, "upper_mark_eV": -4.6}, "U 5f": {"electrons_per_atom": 2.6, "centre_eV": -3.13, "lower_mark_eV": -4.8, "upper_mark_eV": -1.6}, "O 2p": {"electrons_per_atom": 4.9, "centre_eV": -4.37, "lower_mark_eV": -5.6, "upper_mark_eV": -3.3}}, "shares_within_0.3_eV_of_the_valence_band_top_percent": {"Ce 4f": 99, "Sr 4d": 1}, "shares_within_0.3_eV_of_the_conduction_band_bottom_percent": {"U 5f": 80, "O 2p": 7, "Ce 5d": 6, "Sr 4d": 4, "Ce 4f": 2, "the rest": 2}, "shares_of_the_highest_filled_state_percent": {"Ce 4f": 99}, "shares_of_the_lowest_empty_state_percent": {"U 5f": 69, "Ce 5d": 14, "O 2p": 8, "Sr 4d": 6, "the rest": 3}}, "structure": {"cell": {"a": 6.026, "b": 6.212, "c": 10.532, "beta": 124.87}, "sites": [["Sr", "4e", 0.2616, 0.0484, 0.7478], ["Ce", "2a", 0, 0, 0], ["U", "2d", 0.5, 0, 0.5], ["O", "4e", 0.1516, 0.0506, 0.2639], ["O", "4e", 0.2665, 0.6876, 0.0552], ["O", "4e", 0.3805, 0.214, 0.0661]], "relaxed_in": "r²SCAN+U (U = 1 eV on Ce and 1 eV on uranium)", "starting_structure": "a calculated one from the Alexandria database"}, "ground_state": {"method": "r²SCAN+U", "program": "dft", "energy_above_hull_meV_per_atom": 0, "magnetic_order": "ferrimagnetic"}, "notes_on_the_results": {"notes": ["The remaining notes are on the crystal's structure and ground state.", "The electrons with a U may settle in several states, and this is the lowest that a search found in this cell."]}, "run_times": {"this_property": ["r²SCAN+U single point with density of states, 2 runs (20 atoms, 48 k-points, 567-point k-mesh for the density of states, spin-polarised): 75 s to 2.1 min each on 16 vCPUs.", "Of these, the runs added for the analysis of the shells (methods run: r²SCAN+U) used 20 vCPU-minutes.", "Of these, the runs added for the analysis of the band edges (methods run: r²SCAN+U) used 33 vCPU-minutes.", "A calculation may also rest on runs that weren't added for it."]}}